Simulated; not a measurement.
{"formula": "MnB", "space_group": "Cmcm", "property": "phonon-limited electrical resistivity", "method": {"name": "Harmonic phonons and their coupling to each spin's electrons by linear response in PBEsol, without spin–orbit coupling, and then the Boltzmann equation with the spins held in the ground state's order, whose result our own script scales to the converged plasma energies", "program": "dft", "known_error": "It leaves out magnons and disorder of the spins, and in our tests it gave 0.24 to 0.79 times the measured resistivities of seven magnets that are ordered at 300 K, and Fe's current a polarisation of 21%, against 77% measured in a film (arXiv:2412.20531)."}, "notes": ["The mesh of phonons stands for a supercell 12 Å wide.", "The resistivity that is given without an axis is the inverse of the conductivity's mean over directions, any mean free path is a mean too, and each plasma energy a root mean square.", "Magnons and disorder of the spins are left out. They add to the resistivity and mix the two spins' currents, the more so the nearer the ordering temperature is, which isn't calculated here.", "A magnet's phonons are interpolated plainly, with no correction from the mesh for the Fermi surface, which can put λ a fifth or more off.", "These numbers are for spins that are held in order, which can itself make directions differ. If the real crystal orders only below 300 K, or not at all, then at 300 K its current isn't polarised, and any disordered moments may scatter more than the phonons do.", "It's in PBEsol since the DFT code's linear response in r²SCAN doesn't take magnets.", "The remaining notes are on the crystal's structure and ground state.", "r²SCAN can give a metal moments that are too large, or that the real one lacks, and can choose the wrong order."], "caution": "Some of these results are doubtful; see the notes after them.", "structure": {"cell": {"a": 2.972, "b": 7.625, "c": 2.945}, "sites": [["Mn", "4c", 0, 0.1441, 0.25], ["B", "4c", 0, 0.4316, 0.25]], "relaxed_in": "r²SCAN", "starting_structure": "a calculated one from the Materials Cloud three-dimensional crystals database, as copied in the data set Massive Atomic Diversity"}, "values": {"resistivity_300K_microohm_cm": 19, "resistivity_by_axis_300K_microohm_cm": {"a": 19, "b": 17, "c": 22}, "current_weighted_mean_free_path_300K_nm": 5.2, "currents_spin_polarisation_towards_the_majority_percent": -2, "largest_size_of_that_polarisation_along_any_direction_percent": 41, "carriers_by_spin": {"majority": {"plasma_energy_eV": 2.9, "states_at_fermi_level_per_eV_per_atom": 0.3, "electron_phonon_coupling_lambda": 0.27, "transport_electron_phonon_coupling": 0.32}, "minority": {"plasma_energy_eV": 3.2, "states_at_fermi_level_per_eV_per_atom": 0.26, "electron_phonon_coupling_lambda": 0.42, "transport_electron_phonon_coupling": 0.42}}}, "measured": ["Measured on MnB (Pnma): resistivity 57 μΩ cm (293 K)."], "ground_state": {"method": "r²SCAN", "program": "dft", "energy_above_hull_meV_per_atom": 11, "magnetic_order": "ferromagnetic"}, "notes_on_the_results": {"notes": ["The values aren't for the structure given, but for the one to which it relaxes again in PBEsol, where its volume is 3.5% smaller. The moments within its atoms' spheres are 27% below the ground state's, and its net moment is 1.63 μB per formula unit, against the ground state's 2.09.", "The current is shared between the spins by Ziman's formula, as if only phonons scattered, and no collision flipped a spin. Its polarisation is then −2% in the mean over directions, and runs from −38% to +41% with the direction.", "Any mean free path isn't scaled to the converged plasma energies, and its convergence wasn't checked. With an eighth of the points on the mesh for the Fermi surface, the resistivity differs by up to 1%. For any spin that carries much of the current, the full mesh's density of states is within 3% of the converged one. The phonons' own mesh wasn't refined. At q = (0, 0, 0.5), q = (0, 1, 0.5) and q = (0.5, 0.5, 0) in the reciprocal axes of the cell that is given, where a distortion would double the primitive cell, the phonons are merely interpolated, so an instability there could be missed.", "The remaining notes are on the crystal's structure and ground state.", "The crystal lies 11 meV per atom above another structure of this formula, a measured one (COD 4003013) in space group Pnma."]}, "run_times": {"this_property": ["PBEsol single point (4 atoms, 256 k-points, spin-polarised): 3 s on 4 vCPUs (AMD EPYC).", "PBEsol relaxation, 2 runs (4 atoms, spin-polarised): 8 s (1,120 k-points, 6 steps) and 72 s (6,912 k-points, 5 steps) on 4 vCPUs.", "PBEsol DFPT electron–phonon coupling with its ground state and Boltzmann resistivity (4 atoms, 972 k-points, 36-point q-mesh, 18,432-point fine k- and q-mesh, spin-polarised): 4.2 min on 60 vCPUs (AMD EPYC).", "Together these used 4.3 vCPU-hours."]}}